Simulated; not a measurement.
{"formula": "CrPdPt2", "space_group": "P4/mmm", "property": "optical response and colour of a metal", "method": {"name": "r²SCAN", "program": "dft", "known_error": "In our tests on 21 metals, its reflectance near 633 nm missed the measured one by 4 percentage points in the median, but by 19 to 28 in copper, TiN and AuAl₂, and in an earlier test by 38 in VN."}, "notes": ["The spectrum is that of independent particles, without local fields or spin–orbit coupling. The free electrons' damping isn't calculated, but taken as 0.1 eV. The transitions between bands are smeared by 0.1 eV, and their lifetimes, which would smooth peaks and dips, are left out.", "A reflectance is a flat surface's at normal incidence, and the colour is that of its mirror reflection in daylight. They and ε are means over polarisations. The film is free-standing and has that mean ε, and the sunlight is AM1.5G. The sphere is far smaller than the wavelength, and a value for a range is a mean over photon energy.", "These are the figures of the magnetic order that is given, and can change much with that order. The plasma energy and colour can be far off if the moments are false.", "The lowest plasmon is taken as the first energy at which ε₁ rises through zero with an ε₂ under 2, or under 5 if that zero is sharp. The strongest peak of energy loss can lie far higher. Over 8 eV ε₁ often grazes zero, so the plasmon can be many eV wide, and another zero could have counted. Its energy hasn't been tested against measurement.", "The remaining notes are on the crystal's structure and ground state.", "r²SCAN puts the magnetic metals Cr, Fe and Co too low in energy beside many of their compounds, so one that has been made can seem unstable, most of all where that element is among its competing phases.", "r²SCAN can give a metal moments that are too large, or that the real one lacks, and can choose the wrong order."], "structure": {"cell": {"a": 3.898, "c": 3.904}, "sites": [["Cr", "1a", 0, 0, 0], ["Pd", "1c", 0.5, 0.5, 0], ["Pt", "2e", 0, 0.5, 0.5]], "relaxed_in": "r²SCAN", "starting_structure": "a calculated one from the Alexandria database"}, "values": {"unscreened_plasma_energy_of_free_electrons_eV": 5.58, "least_unscreened_plasma_energy_over_polarisations_eV": 5.49, "polarisation_of_plasmon_and_onset": "none, as they are those of the mean ε", "lowest_plasmon_eV": 21.52, "interband_onset_eV": null, "reflectance_percent": {"450 nm": 59, "550 nm": 63, "633 nm": 65, "650 nm": 66}, "permittivity_at_633_nm": {"ε1": -9.9, "ε2": 17}, "interband_ε2": {"0.5 eV": 141, "0.75 eV": 63, "1 eV": 38, "1.25 eV": 31, "1.5 eV": 23, "2 eV": 17, "3 eV": 12, "5 eV": 7.3}, "plasmonic_quality_−ε1/ε2_at_633_nm": 0.59, "colour_CIELAB": {"L*": 83, "a*": -1, "b*": 3, "C*": 3}, "sunlight_absorbed_by_an_opaque_piece_percent": 27, "daylight_through_a_10_nm_film_percent": 23, "width_of_hyperbolic_range_eV": 0.0, "absorption_of_a_small_sphere_in_water_um2_per_um3": {"400 to 700 nm": 16, "700 to 1350 nm": 3.1}, "mean_interband_ε2_from_800_to_2500_nm": 50}, "ground_state": {"method": "r²SCAN", "program": "dft", "energy_above_hull_meV_per_atom": 24, "magnetic_order": "antiferromagnetic"}, "notes_on_the_results": {"notes": ["The free electrons' plasma energy is 5.58 eV (5.6 across c and 5.5 along c). The mean ε₁ first rises through zero at 8.49 eV, but with an ε₂ of 2.5 that is too damped to count as a plasmon. With such a loss a zero counts only if its width is under a fifth of its energy, and this one's width is 3.38 eV. The lowest zero that is sharp, or has little loss, is the plasmon at 21.52 eV.", "The mean ε₂ of the transitions between bands is already over 1 at 0.3 eV, the lowest energy that is looked at, so no onset is given. A clear window, in which it stays under 1 just above the plasmon, is looked for only where the plasmon lies under 5 eV.", "At 633 nm, depending on the polarisation, it reflects 67% across c and 60% along c, a contrast of 7 points.", "The absorption of a small sphere of it in water has no strong, clear peak between 0.5 and 5 eV, but rises to 71 μm² per μm³ by 5 eV. The sphere's plasmon needs ε₁ near −3.5 and a small ε₂."]}, "run_times": {"this_property": ["r²SCAN single point with independent-particle optics (8 atoms, 9×9×9 k-mesh, 147 bands, k·p interpolation between the k-points, spin-polarised): 4.3 min on 4 vCPUs (AMD EPYC)."]}}